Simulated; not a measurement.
{"formula": "Ga2AsP", "space_group": "I-42d", "property": "orbital make-up of the electronic states", "method": {"name": "r²SCAN, with Löwdin's projections of the states", "program": "our DFT code", "known_error": "In our tests on 61 crystals, our DFT code and VASP agreed within 0.05 eV on a centre and 1 point on a share nine times in ten, but another choice of orbitals often changes a share by 10 to 60% of itself, and typically moves a centre by 0.1 eV, or by 0.3 for an early metal's d and 0.7 for a metal's p."}, "notes": ["Our DFT code projects the states on free atoms' orbitals, made orthogonal by Löwdin's method, and our own script averages over energy, so counts and shares are approximate.", "A shell's centre is the mean energy of the middle 80% of its filled states, over all its element's atoms, and its marks are the means around their 10% and 90% points. Its count includes its share of the bonds, so a formally empty shell has one too.", "Energies are from the valence-band top, and states are counted down to −17 eV. A shell may have gaps between its marks, so its centre is a mean and needn't be a level. Weight in a distant band can pull a mark far out, and the centre too.", "The shares of the highest filled and the lowest empty state are means over any states that are degenerate with them. Those within 0.3 eV can differ, since a flatter band nearby can outweigh that state.", "The rest of the states lies in shells that aren't named, such as most elements' outer s, or in no orbital, as between the atoms.", "The remaining notes are on the crystal's structure and ground state.", "The gap in r²SCAN is typically 20 to 30% too narrow, by our tests."], "structure": {"cell": {"a": 5.558, "c": 11.105}, "sites": [["Ga", "8d", 0.2621, 0.25, 0.125], ["As", "4a", 0, 0, 0], ["P", "4b", 0, 0, 0.5]], "relaxed_in": "r²SCAN", "starting_structure": "a calculated one from the Alexandria database"}, "values": {"filled_shells": {"Ga 4s": {"electrons_per_atom": 1.0, "centre_eV": -7.11, "lower_mark_eV": -11.8, "upper_mark_eV": -3.6}, "Ga 4p": {"electrons_per_atom": 1.9, "centre_eV": null, "lower_mark_eV": null, "upper_mark_eV": -1.4}, "As 4s": {"electrons_per_atom": 1.4, "centre_eV": -10.91, "lower_mark_eV": -12.7, "upper_mark_eV": -6.6}, "As 4p": {"electrons_per_atom": 3.6, "centre_eV": -2.9, "lower_mark_eV": -6.4, "upper_mark_eV": -1.0}, "P 3p": {"electrons_per_atom": 3.7, "centre_eV": -3.28, "lower_mark_eV": -6.5, "upper_mark_eV": -1.1}}, "shares_within_0.3_eV_of_the_valence_band_top_percent": {"As 4p": 44, "P 3p": 39, "Ga 4p": 15, "the rest": 2}, "shares_within_0.3_eV_of_the_conduction_band_bottom_percent": {"Ga 4p": 39, "Ga 4s": 22, "As 4s": 11, "P 3p": 6, "As 4p": 6, "the rest": 16}, "shares_of_the_highest_filled_state_percent": {"As 4p": 46, "P 3p": 40, "Ga 4p": 12, "the rest": 2}, "shares_of_the_lowest_empty_state_percent": {"Ga 4s": 58, "As 4s": 20, "the rest": 23}}, "ground_state": {"method": "r²SCAN", "program": "our DFT code", "energy_above_hull_meV_per_atom": 3, "magnetic_order": "none"}, "notes_on_the_results": {"notes": ["Part of Ga 4p lies far down, among the s bands, which pull its lower mark down to −11.3 eV, and can pull its centre too, which comes out at −4.61 eV, so neither is given as a value.", "The remaining notes are on the crystal's structure and ground state.", "An estimate puts this formula's other structure higher. It rests on a stored DFT result in our DFT code's r²SCAN+rVV10, shifted by a fit to the scale of our DFT code's r²SCAN. Only the shift depends on a structure that a learned potential relaxed."]}, "run_times": {"this_property": ["Our DFT code, r²SCAN single point with density of states (8 atoms, 5×5×5 k-mesh, 11×11×11 k-mesh for the density of states): 8 s on 16 vCPUs (AMD EPYC)."]}}